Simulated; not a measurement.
{"formula": "Y2Fe14Ga3C2", "space_group": "C2/m", "property": "relaxed structure and formation energy", "method": {"name": "r²SCAN", "program": "dft", "known_error": "On magnetic metals in our tests, it missed measured formation enthalpies by 0.08 eV per atom and volumes by 2% on average. Its competing phases and elements may have used any of our builds. Put on one zero, their energies agreed within 0.13 meV per atom in nine of ten, but about one magnetic run in fifty ended in another state."}, "notes": ["A learned potential took the relaxation's first steps, and DFT finished it. No distortion of lower symmetry was looked for, except any that an order of spins or orbitals brings, so the crystal may be unstable against one.", "The hull is built from a list of measured and predicted phases of these elements, in the same method. Most of those were relaxed by a learned potential and then loosely by DFT, which in a few left the potential's cell as it was.", "In our tests the cohesive energies of 22 transition metals missed by 0.4 eV per atom on average, and a compound carries its elements' errors in proportion.", "The states at the Fermi level are averaged over about 0.1 eV.", "A label such as Fe1 counts that element's sites, in the structure's order.", "r²SCAN puts the magnetic metals Cr, Fe and Co too low in energy beside many of their compounds, so one that has been made can seem unstable, most of all where that element is among its competing phases. In our tests, the formation energies of CoSb, Co₂P, Zr₂Co, HfCo₂, FeGe, FeSi and Cr₃Si lay about 0.1 to 0.2 eV per atom above measured ones, but those of Pt's alloys with Cr or Fe (CrPt₃, FePt, FePt₃ and Fe₃Pt) lay about as far below.", "r²SCAN can give a metal moments that are too large, or that the real one lacks, and can choose the wrong order."], "structure": {"cell": {"a": 9.807, "b": 8.64, "c": 6.598, "beta": 98.79}, "sites": [["Y", "4i", 0.3488, 0, 0.656], ["Fe", "4g", 0, 0.2892, 0], ["Fe", "4i", 0.0919, 0, 0.9072], ["Fe", "4i", 0.3434, 0, 0.15], ["Fe", "8j", 0.0967, 0.2486, 0.6542], ["Fe", "8j", 0.142, 0.1426, 0.2835], ["Ga", "2c", 0, 0, 0.5], ["Ga", "4e", 0.25, 0.25, 0], ["C", "4f", 0.25, 0.25, 0.5]], "relaxed_in": "r²SCAN", "before_relaxation": {"source": "a calculated one from the Materials Project", "space_group": "C2/m", "cell": {"a": 9.865, "b": 8.707, "c": 6.604, "beta": 98.48}, "sites": [["Y", "4i", 0.3467, 0, 0.6604], ["Fe", "4g", 0, 0.2909, 0], ["Fe", "4i", 0.0926, 0, 0.9051], ["Fe", "4i", 0.3456, 0, 0.1518], ["Fe", "8j", 0.0977, 0.2489, 0.6559], ["Fe", "8j", 0.1431, 0.143, 0.2859], ["Ga", "2c", 0, 0, 0.5], ["Ga", "4e", 0.25, 0.25, 0], ["C", "4f", 0.25, 0.25, 0.5]]}}, "values": {"formation_energy_eV_per_atom": -0.107, "energy_above_hull_meV_per_atom": 88, "cohesive_energy_eV_per_atom": 4.74, "band_gap_eV": 0.0, "states_at_fermi_level_per_eV_per_atom": 0.51, "unenhanced_sommerfeld_coefficient_mJ_per_K2_per_mol_of_atoms": 1.21, "density_g_per_cm3": 7.17, "volume_Å3_per_atom": 13.16, "magnetic_order": "ferromagnetic", "kind_of_order_is_decided_in_this_method": true, "net_moment_μB_per_formula_unit": 34.02, "dimensions_of_bonding": 3, "is_polar": false, "nearest_neighbours_Å": {"Fe–C": 1.89, "Fe–Fe": 2.33, "Fe–Ga": 2.47, "Y–C": 2.52}, "neighbours": {"Y": "2 C at 2.52 Å (118° apart) and 16 Fe at 3.09 to 3.33 Å", "Fe1": "2 Ga at 2.48 Å, 8 Fe at 2.50 to 2.76 Å and 2 Y at 3.10 Å [distorted icosahedron]", "Fe2": "10 Fe (1 at 2.33 and 9 at 2.72 to 2.76 Å), 3 Ga (2 at 2.67 and 1 at 2.70 Å) and 1 Y at 3.22 Å", "Fe3": "2 Ga at 2.49 Å, 7 Fe at 2.55 to 2.73 Å and 3 Y (1 at 3.09, 1 at 3.27 and 1 at 3.33 Å)", "Fe4": "1 C at 1.94 Å, 2 Ga at 2.50 and 2.53 Å, 7 Fe at 2.55 to 2.72 Å and 3 Y (1 at 3.09, 1 at 3.26 and 1 at 3.27 Å)", "Fe5": "1 C at 1.89 Å, 8 Fe at 2.46 to 2.75 Å, 2 Ga at 2.47 Å and 2 Y at 3.11 and 3.19 Å", "Ga1 and Ga2": "10 Fe at 2.47 to 2.70 Å", "C": "4 Fe (2 at 1.89 and 2 at 1.94 Å) and 2 Y at 2.52 Å [CFe₄Y₂ octahedron, angles 87 to 93°]"}, "shortest_distances_of_other_pairs_Å": {"Y–Ga": 3.38, "Y–Y": 3.86}, "lowest_mixture_of_other_formulas": [{"formula": "Fe", "share_of_atoms": 0.667}, {"formula": "YGa2", "space_group": "P6/mmm", "share_of_atoms": 0.214, "formation_energy_eV_per_atom": -0.773, "structure_is_from": "the Materials Project"}, {"formula": "Y4C7", "space_group": "P2_1/c", "share_of_atoms": 0.066, "formation_energy_eV_per_atom": -0.451, "structure_is_from": "the Materials Project"}, {"formula": "C", "share_of_atoms": 0.054}], "energy_above_that_mixture_meV_per_atom": 88}, "notes_on_the_results": {"notes": ["The formation energy is relative to hcp Y (ferromagnetic in r²SCAN, unlike the real metal; the moments lower that metal by about 40 meV per Y atom), ferromagnetic bcc Fe, α-Ga and graphite.", "No other structure of this formula was found to lie lower."]}, "run_times": {"relaxation_and_ground_state": ["The learned potential PET-OMat, first guess at the structure, which DFT may not use (21 atoms): 9 s on 4 vCPUs (Intel Xeon).", "r²SCAN single point, 36 runs: from 34 s (21 atoms, 45 k-points, spin-polarised) to 5.2 min (21 atoms, 180 k-points, spin-polarised, light settings) on 4 vCPUs, summing to 69 min.", "r²SCAN single point, 14 runs (spin-polarised, light settings): from 14 s (21 atoms, 180 k-points) to 42 s (42 atoms, 98 k-points) on 16 vCPUs, summing to 6.7 min.", "r²SCAN single point, 3 runs (42 atoms, spin-polarised): from 4 s (96 k-points, light settings) to 6 s (180 k-points) on one H100 GPU, summing to 13 s.", "r²SCAN relaxation, 2 runs (21 atoms, spin-polarised): 6 s (180 k-points, 6 steps) and 10 s (147 k-points, 7 steps) on one H100 GPU.", "r²SCAN relaxation (42 atoms, 72 k-points, spin-polarised, 8 steps): 86 s on 16 vCPUs (AMD EPYC).", "r²SCAN single point with band energies (21 atoms, 336 k-points, bands at 242 k-points, spin-polarised): 71 s on 16 vCPUs (AMD EPYC).", "Together these used 7.1 vCPU-hours and 29 s of an H100."]}}